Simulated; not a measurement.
{"formula": "SrMnGe", "space_group": "P4/nmm", "property": "band gap", "method": {"name": "HSE06, without phonons or spin–orbit coupling", "program": "dft", "known_error": "We have no test on such magnets, and in our tests on 44 magnetic insulators of 3d metals HSE06 missed the measured gap by 0.7 eV on average."}, "notes": ["Whether the gap is direct is judged in the zone of the magnetic cell, which is twice as large as the crystal's primitive cell and folds its bands.", "HSE06 can hold up moments and open a false gap in a compound that is really a metal, as many with one d electron or a mixed valence are.", "The remaining notes are on the crystal's structure and ground state.", "r²SCAN can choose the wrong magnetic order, or give one to a crystal that really has none."], "caution": "The crystal's structure or ground state is in some doubt; see the notes after the results.", "structure": {"origin_choice": 2, "cell": {"a": 4.398, "c": 7.476}, "sites": [["Sr", "2c", 0.25, 0.25, 0.3294], ["Mn", "2a", 0.75, 0.25, 0], ["Ge", "2c", 0.25, 0.25, 0.7983]], "relaxed_in": "r²SCAN", "starting_structure": "a calculated one from the Materials Project"}, "values": {"band_gap_eV": 0.29, "gap_type": "indirect, but nearly direct", "least_direct_gap_eV": 0.31}, "ground_state": {"method": "r²SCAN", "program": "dft", "energy_above_hull_meV_per_atom": 0, "band_gap_eV": 0.11, "magnetic_order": "antiferromagnetic"}, "notes_on_the_results": {"notes": ["The remaining notes are on the crystal's structure and ground state.", "Calculated moments can open a gap as narrow as this crystal's in one that is really a metal, as r²SCAN's do in TaSe₂, though a real gap may also be wider."]}, "run_times": {"this_property": ["HSE06 single point with band energies, 6 runs (12 atoms, 36 k-points, spin-polarised): from 40 s (bands at 5 k-points) to 58 s (bands at 6 k-points) on 16 vCPUs, summing to 4.5 min.", "HSE06 single point (12 atoms, 36 k-points, spin-polarised): 77 s on 16 vCPUs (AMD EPYC).", "Together these used 93 vCPU-minutes."]}}